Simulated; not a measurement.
{"formula": "KNaPdTe2", "space_group": "Cmc2_1", "property": "band gap", "method": {"name": "HSE06, without phonons or spin–orbit coupling, but for the values that name the coupling", "program": "dft", "known_error": "In our tests on nine compounds of Pd, Pt or Ir without moments, none an oxide, fluoride or chloride, HSE06 missed the measured gap by 0.3 eV on average, either way."}, "notes": ["HSE06's band edges were sought on its k-mesh, at points where the ground state's bands lie at or near their edges, and where its own levels pointed to a narrower gap. So a place that symmetry doesn't fix is usually taken from those bands, and is only rough.", "The change that spin–orbit coupling makes to the gap is from HSE06 made self-consistent with it.", "Coordinates of k are in the reciprocal axes of the conventional cell."], "values": {"band_gap_eV": 1.34, "gap_type": "indirect", "valence_top_at": "zone-boundary point k = (0, 1, 0)", "conduction_bottom_at": "near k = (0.24, 0.47, 0)", "least_direct_gap_eV": 1.84, "least_direct_gap_at": "near k = (0.21, 0.67, 0)", "band_gap_with_spin_orbit_eV": 1.23, "least_direct_gap_with_spin_orbit_eV": 1.73}, "structure": {"cell": {"a": 4.004, "b": 12.109, "c": 12.216}, "sites": [["K", "4a", 0, 0.172, 0], ["Na", "4a", 0, 0.4429, 0.2222], ["Pd", "4a", 0, 0.138, 0.3418], ["Te", "4a", 0, 0.2744, 0.7281], ["Te", "4a", 0, 0.4479, 0.956]], "relaxed_in": "r²SCAN+rVV10", "starting_structure": "a calculated one, made by putting other elements into a structure from the Materials Project or the Crystallography Open Database and relaxing it with the learned potential PET-OMat"}, "ground_state": {"method": "r²SCAN+rVV10", "program": "dft", "energy_above_hull_meV_per_atom": 24, "band_gap_eV": 0.9, "band_gap_with_spin_orbit_eV": 0.84, "magnetic_order": "none"}, "run_times": {"this_property": ["HSE06 single point with band energies, 2 runs (10 atoms): 10 s (12 k-points, bands at 2 k-points) and 85 s (96 k-points, bands at 5 k-points) on 16 vCPUs.", "HSE06 single point (10 atoms, 96 k-points): 64 s on 16 vCPUs (Intel Xeon).", "HSE06+SOC single point with band energies (10 atoms, 12 k-points, bands at 2 k-points): 59 s on 16 vCPUs (Intel Xeon).", "Together these used 58 vCPU-minutes."]}}